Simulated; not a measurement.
{"formula": "Sc3Fe8Zn", "space_group": "R3m", "property": "Bader charges", "method": {"name": "r²SCAN, with Bader's analysis of the density", "program": "our DFT code", "known_error": "In our tests on over 100 crystals, our DFT code's and VASP's mean charges of an element differed by 0.01 e in the median, and by about 0.3 e at most, in perchlorates, where our DFT code's match a calculation with all the electrons."}, "notes": ["Sites are numbered by element in the order of the structure's list, and are given only where an element's atoms differ by 0.05 e or more.", "A Bader charge is not an oxidation state: in a salt it's usually smaller, and in an alloy it also counts how the atoms share the space.", "Our own script averages the atoms' charges, and gives any maximum of the density on a bond between two like atoms of a non-metal or metalloid to those atoms.", "Electrons between the atoms, as in an electride, count as an atom's unless the density has a maximum there.", "The remaining notes are on the crystal's structure and ground state.", "r²SCAN puts the magnetic metals Cr, Fe and Co too low in energy beside many of their compounds, so one that has been made can seem unstable, most of all where that element is among its competing phases.", "r²SCAN can give a metal moments that are too large, or that the real one lacks, and can choose the wrong order."], "values": {"mean_charges_e": {"Sc": 1.46, "Fe": -0.53, "Zn": -0.16}, "charges_of_unlike_sites_e": {"Sc1": 1.49, "Sc2": 1.43, "Sc3": 1.45, "Fe1": -0.39, "Fe2": -0.66, "Fe3": -0.58, "Fe4": -0.48}, "mean_basin_volumes_Å3": {"Sc": 10.9, "Fe": 15.3, "Zn": 15.8}}, "structure": {"cell": {"a": 4.944, "c": 24.176}, "sites": [["Sc", "3a", 0, 0, 0], ["Sc", "3a", 0, 0, 0.1268], ["Sc", "3a", 0, 0, 0.505], ["Fe", "3a", 0, 0, 0.3152], ["Fe", "3a", 0, 0, 0.8144], ["Fe", "9b", 0.166, 0.834, 0.3973], ["Fe", "9b", 0.1663, 0.8337, 0.8987], ["Zn", "3a", 0, 0, 0.628]], "relaxed_in": "r²SCAN", "starting_structure": "a calculated one from the Alexandria database"}, "ground_state": {"method": "r²SCAN", "program": "our DFT code", "energy_above_hull_meV_per_atom": 58, "magnetic_order": "ferrimagnetic"}, "run_times": {"this_property": ["Our DFT code, r²SCAN single point with Bader charges (12 atoms, 512 k-points, spin-polarised): 64 s on 16 vCPUs (AMD EPYC)."]}}